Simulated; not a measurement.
{"formula": "Mo3NiPtN", "space_group": "P2_13", "property": "relaxed structure and formation energy", "method": {"name": "r²SCAN", "program": "dft", "known_error": "On alloys and other crystals with few anions or none in our tests, it missed measured formation enthalpies by 0.05 eV per atom and volumes by 1.5% on average. Its competing phases and elements may have used any of our builds. Put on one zero, their energies agreed within 0.13 meV per atom in nine of ten, but about one magnetic run in fifty ended in another state."}, "notes": ["A learned potential took the relaxation's first steps, and DFT finished it. No distortion of lower symmetry was looked for, except any that an order of spins or orbitals brings, so the crystal may be unstable against one.", "The values with spin–orbit coupling rest on a further run, with no atom moved. All the others leave it out.", "The hull is built from a list of measured and predicted phases of these elements, in the same method. Most of those were relaxed by a learned potential and then loosely by DFT, which in a few left the potential's cell as it was.", "In our tests the cohesive energies of 22 transition metals missed by 0.4 eV per atom on average, and a compound carries its elements' errors in proportion.", "The states at the Fermi level are averaged over about 0.1 eV.", "Our list of phases has no other structure of this formula, so none was compared."], "structure": {"cell": {"a": 6.726}, "sites": [["Mo", "12b", 0.0423, 0.1249, 0.8052], ["Ni", "4a", 0.188, 0.188, 0.188], ["Pt", "4a", 0.5636, 0.5636, 0.5636], ["N", "4a", 0.8737, 0.8737, 0.8737]], "relaxed_in": "r²SCAN", "before_relaxation": {"source": "a guess, made by putting other elements into another crystal's structure, and relaxing or resizing it with learned potentials", "space_group": "P2_13", "cell": {"a": 6.735}, "sites": [["Mo", "12b", 0.0405, 0.1255, 0.8051], ["Ni", "4a", 0.1873, 0.1873, 0.1873], ["Pt", "4a", 0.5654, 0.5654, 0.5654], ["N", "4a", 0.8731, 0.8731, 0.8731]]}}, "values": {"formation_energy_eV_per_atom": -0.393, "energy_above_hull_meV_per_atom": 0, "cohesive_energy_eV_per_atom": 5.73, "band_gap_eV": 0.0, "states_at_fermi_level_per_eV_per_atom": 0.28, "unenhanced_sommerfeld_coefficient_mJ_per_K2_per_mol_of_atoms": 0.67, "density_g_per_cm3": 12.13, "volume_Å3_per_atom": 12.68, "magnetic_order": "none", "formation_energy_with_spin_orbit_eV_per_atom": -0.392, "band_gap_with_spin_orbit_eV": 0.0, "states_at_fermi_level_with_spin_orbit_per_eV_per_atom": 0.3, "dimensions_of_bonding": 3, "is_polar": false, "nearest_neighbours_Å": {"Mo–N": 2.09, "Ni–Pt": 2.52}, "neighbours": {"Mo": "2 N at 2.09 and 2.14 Å (154° apart), 3 Ni (1 at 2.70, 1 at 2.79 and 1 at 2.89 Å), 6 Mo (2 at 2.73, 2 at 2.86 and 2 at 2.89 Å) and 3 Pt (1 at 2.79, 1 at 2.81 and 1 at 2.82 Å)", "Ni": "3 Pt at 2.52 Å and 9 Mo (3 at 2.70, 3 at 2.79 and 3 at 2.89 Å)", "Pt": "3 Ni at 2.52 Å and 9 Mo (3 at 2.79, 3 at 2.81 and 3 at 2.82 Å)", "N": "6 Mo (3 at 2.09 and 3 at 2.14 Å)"}, "lowest_mixture_of_other_formulas": [{"formula": "Mo3Ni2N", "space_group": "P4_132", "share_of_atoms": 0.5, "formation_energy_eV_per_atom": -0.274, "structure_is_from": "the Materials Project"}, {"formula": "MoPt", "space_group": "Pmma", "share_of_atoms": 0.333, "formation_energy_eV_per_atom": -0.348, "structure_is_from": "the Materials Project"}, {"formula": "Mo5N6", "space_group": "P6_3/mcm", "share_of_atoms": 0.153, "formation_energy_eV_per_atom": -0.595, "structure_is_by_analogy": true}, {"formula": "Mo", "share_of_atoms": 0.014}], "energy_above_that_mixture_meV_per_atom": -49}, "notes_on_the_results": {"notes": ["The formation energy is relative to bcc Mo, ferromagnetic fcc Ni, fcc Pt and N₂ molecules.", "The relaxed crystal is itself among the listed phases, one built by analogy with a form of Mo₃FePtN.", "No lower state came from starting with parallel or opposed spins."]}, "run_times": {"relaxation_and_ground_state": ["The learned potential PET-OMat, first guess at the structure, which DFT may not use (24 atoms): 9 s on 4 vCPUs (AMD EPYC).", "r²SCAN single point, 6 runs (24 atoms): from 14 s (128 k-points, light settings) to 32 s (108 k-points, spin-polarised, light settings) on 4 vCPUs (AMD EPYC), summing to 2.2 min.", "r²SCAN single point, 6 runs: from 15 s (24 atoms, 432 k-points) to 3.2 min (48 atoms, 54 k-points, spin-polarised, light settings) on 16 vCPUs, summing to 6.8 min.", "r²SCAN relaxation (24 atoms, 128 k-points, 5 steps): 16 s on 16 vCPUs (AMD EPYC).", "r²SCAN single point with band energies (24 atoms, 128 k-points, bands at 58 k-points): 25 s on 16 vCPUs (Intel Xeon).", "r²SCAN single point with density of states (24 atoms, 54 k-points, 432-point k-mesh for the density of states): 12 s on 16 vCPUs (AMD EPYC).", "r²SCAN+SOC single point with density of states (24 atoms, 54 k-points, 432-point k-mesh for the density of states): 44 s on 16 vCPUs (AMD EPYC).", "Together these used 2.4 vCPU-hours."]}}